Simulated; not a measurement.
{"formula": "Mg2Ge3O8", "space_group": "C2/m", "property": "point defect", "of": {"defect": "Sb on Ge's site", "site": ["Ge", "4h", 0, 0.2603, 0.5]}, "method": {"name": "r²SCAN supercell at one k-point, searched from several starting structures in PBEsol, relaxed in VASP, given its energies by single points in our DFT code, corrected for its size, and set against HSE06's band edges", "program": "VASP 6.6.1 for the supercells' structures, with our DFT code for their energies, our DFT code for the band edges and the permittivity, and pydefect 0.10.1 for the correction", "known_error": "Twenty donors' levels were 0.15 eV from measured ones on average, but the seven deeper than 0.1 eV were 0.4 off and the worst 1.4; formation energies were 0.5 eV off for Schottky and Frenkel pairs, nearly all in halides, and a like calculation of neutral oxygen vacancies was 0.8 eV off. All those tests but the oxygen vacancies' had VASP's energies for the supercells, and not our DFT code's. The cells weren't relaxed again in our DFT code, which would usually change the energies only slightly."}, "notes": ["Charges from +1 to −1 were calculated, in a supercell of 78 atoms whose images lie 9.8 Å apart. There, at one mean-value k-point, away from Γ, VASP relaxed twelve defect structures with PBEsol, and then, with r²SCAN, the best at each charge that the defect held. A relaxation stops, often at its first step in the second functional, once it is predicted to gain under 4 meV more in the first or 8 meV in the second, and that gain is counted. One that runs out of steps may have up to 50 meV left. The size correction (after Kumagai and Oba) uses a static permittivity of 7.5 to 10.8 by axis. Of two sites it is on the one that is lowest at a charge of +1, by 0.25 eV in PBEsol. Its other charges were started only there, and on another site its levels may differ.", "The remaining notes are on the crystal's structure and ground state.", "The gap in r²SCAN is typically 20 to 30% too narrow, by our tests."], "caution": "Some of these results are doubtful; see the notes after them.", "values": {"host_band_gap_eV": 5.32, "stable_charges": null, "transition_levels": [{"charges": "+1/0", "above_valence_band_eV": null, "below_conduction_band_eV": null}, {"charges": "0/-1", "above_valence_band_eV": null, "below_conduction_band_eV": null}], "formation_energy_with_fermi_level_at_valence_band_top_eV": {"+1": -2.35, "0": null, "-1": 6.8}, "formation_energy_with_fermi_level_in_mid_gap_eV": 0.31, "growth_for_these_energies": {"favours_the_defect": "most", "chemical_potentials_from_elements_at_0_K_eV": {"Sb": -0.38, "Ge": -1.24}, "in_equilibrium_with": ["the phases into which the crystal would decompose, in its place", "solid GeO₂ from the Materials Project", "solid MgGeO₃ from the Materials Project", "solid MgSb₂O₄ from the Materials Project", "solid MgSb₂O₆ from the Materials Project"]}, "unpaired_electrons": {"+1": 0, "0": 1, "-1": 0}}, "structure": {"cell": {"a": 9.912, "b": 5.691, "c": 4.882, "beta": 102.67}, "sites": [["Mg", "4i", 0.2874, 0, 0.8953], ["Ge", "2a", 0, 0, 0], ["Ge", "4h", 0, 0.2603, 0.5], ["O", "4i", 0.0999, 0, 0.3728], ["O", "4i", 0.3946, 0, 0.5992], ["O", "8j", 0.1135, 0.2262, 0.8697]], "relaxed_in": "r²SCAN", "starting_structure": "a calculated one from the Alexandria database"}, "ground_state": {"method": "r²SCAN", "program": "our DFT code", "energy_above_hull_meV_per_atom": 37, "magnetic_order": "none"}, "notes_on_the_results": {"notes": ["Aligned by the mean electrostatic potential, HSE06's valence-band top lies 0.87 eV below r²SCAN's, and its conduction-band bottom 0.32 eV above r²SCAN's, whose gap is 4.13 eV with the supercell's settings. Unless it is said below, a deep level stays put while those edges move, so its depth changes by that edge's shift.", "The formation energies and levels are from single points in our DFT code with r²SCAN, at the same k-point, on the structures that VASP relaxed: the perfect cell's and the defect's at charges of +1, 0 and −1, and also as the trapped electron distorts it. The elements' energies are our DFT code's too, as the chemical potentials are. The structures, the spins, the orbitals that decide which states count and the relaxation that follows a capture are VASP's. So are r²SCAN's own gap and band edges above.", "The charges' crossing (+1/−1) lies 4.58 eV above the valence-band top.", "At a charge of +1, it has 6 O at 1.94 to 2.02 Å, where Ge had 6 O at 1.85 to 1.96 Å. At a charge of −1, it has 6 O at 2.07 to 2.41 Å, where Ge had 6 O at 1.85 to 1.96 Å, and lies 0.4 Å off the site. At a charge of 0 the defect has the localised electron. 33% of its orbital is on one Sb, with 59% in all on six O nearby. The Sb's 6 bonds to O, of 1.94 to 2.02 Å, lengthen by between 0.08 and 0.16 Å.", "These energies put the crystal 37 meV per atom above its competing phases of other formulas, so it is taken as level with them, which narrows the chemical potentials' range or fixes them.", "The following capture's numbers are only for information, and aren't settled, since the energy of one of its two charges isn't. At a charge of 0 the defect can capture a hole from the valence-band top, which frees 4.13 eV. The atoms then move, by 1.6 amu^½ Å in mass-weighted distance, and give 1.58 eV to phonons, so the emission peaks at 2.54 eV. Of that relaxation, 0.42 eV is the correction for the cell's size, mostly for the ions' polarisation beyond it. The motion and its forces are only those within the cell. By the forces that set off that motion, the phonons' mean energy is 71 meV, and so the Huang–Rhys factor is 22. That makes the band 0.79 eV wide at half its height in the cold, and 0.84 eV at 300 K. The two states' parabolas cross 1.0 eV up, which is the classical barrier to capture without light. Any error in HSE06's gap passes into these energies.", "At a charge of 0 the electron is loosely trapped. In our tests such ones came out up to 1.1 eV deeper than in HSE06, so that charge's energy and levels aren't settled.", "These numbers aren't settled, and are only for information. The charges that came out stable are +1, 0 and −1. With the Fermi level at the valence-band top, the formation energy came out at 1.78 eV at a charge of 0. A localised carrier's energy is from an orbital of the distorted cell without it, and moves with its band edge from r²SCAN to HSE06. Counted from the valence-band top, the runs put the level (+1/0) at 4.13 eV and the level (0/−1) at 5.03 eV.", "O₂ is taken as no richer than at 1000 K and 1 bar, and all else is at 0 K. With the Fermi level less than 2.35 eV above the valence-band top its energy is below zero, so it would form until it had pushed the Fermi level back.", "Only the nearest neighbours are listed, so longer bonds may be left out. HSE06 often makes so wide a gap too narrow, by a few tenths of an eV or, in the widest, by over 2 eV, so levels may lie further from one edge or both than is given, and one just inside the true gap may be missed. The edges' error also passes into the formation energies of charged states, and of those with a shallow or localised carrier."]}, "run_times": {"this_property": ["Our DFT code, r²SCAN single point, 6 runs: from 5 s (13 atoms, 64 k-points) to 51 s (78 atoms, 1 k-point, spin-polarised) on 4 vCPUs, summing to 2.4 min.", "Our DFT code, HSE06 single point with band energies (13 atoms, 48 k-points, bands at 1 k-point): 29 s on 16 vCPUs (AMD EPYC).", "Our DFT code, r²SCAN single point with band energies, 2 runs (13 atoms, 150 k-points): 8 s (bands at 4 k-points) and 15 s (bands at 16 k-points) on 4 vCPUs (Intel Xeon).", "Our DFT code, r²SCAN DFPT Γ-point phonons, permittivity and Born charges with their ground state (13 atoms, 64 k-points, further k-points of its own for the field's response): 82 s on 4 vCPUs (Intel Xeon Platinum 8259CL).", "pydefect, finite-size charge corrections, 18 runs: 2 to 3 s each on 4 vCPUs (AMD EPYC), summing to 45 s.", "Its runs, timed or not, include those on the perfect crystal, and any on an element, but not those behind its hull of competing phases."]}}